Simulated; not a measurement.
{"formula": "PbS", "space_group": "Fm-3m", "property": "an insulator's gap by self-consistent GW, with excitons in the screening", "method": {"name": "QSGW with the vertex, starting from the crystal as relaxed in r²SCAN+rVV10", "program": "VASP 6.6.1; our DFT code", "as_run": ["QSGW with the vertex, by VASP on top of our DFT code's G₀W₀, on the structure that r²SCAN+rVV10 relaxed in our DFT code, without spin–orbit coupling or phonons. Starting from HSE06, the levels and orbitals are iterated in both G and the screening, first plainly and then with the attraction between electrons and holes in the screening."], "by_quantity": ["band gap, least direct gap: QSGW with the vertex"], "in_general": "Quasiparticle self-consistent GW, with a vertex that adds the attraction between electrons and holes to its screening, and so removes most of plain QSGW's excess. A like method missed measured gaps by 0.3 eV on average over 101 crystals (Großmann and colleagues, 2025). Spin–orbit coupling and phonons, which both narrow gaps, are left out. Our DFT code calculates the first step and VASP the further cycles. Our own scripts extrapolate the first step in plane waves and k-points, add the cycles' change, corrected for their coarse mesh, and interpolate onto denser bands."}, "notes": ["QSGW with the vertex, by VASP on top of our DFT code's G₀W₀, on the structure that r²SCAN+rVV10 relaxed in our DFT code, without spin–orbit coupling or phonons. Starting from HSE06, the levels and orbitals are iterated in both G and the screening, first plainly and then with the attraction between electrons and holes in the screening.", "The attraction between electrons and holes makes the electrons screen more strongly, and that is what narrows the gap.", "Spin–orbit coupling on Pb can narrow the gap by tenths of an eV or more where its p or d states form a band edge, above all a degenerate one."], "values": {"band_gap_by_QSGW_with_the_vertex_in_eV": 0.98, "least_direct_gap_by_QSGW_with_the_vertex_in_eV": 0.98}, "structure": {"cell": {"a": 5.941}, "sites": [["Pb", "4a", 0, 0, 0], ["S", "4b", 0.5, 0.5, 0.5]], "relaxed_in": "r²SCAN+rVV10", "starting_structure": "a measured one from the Crystallography Open Database"}, "notes_on_the_results": {"notes": ["Band gap by QSGW with the vertex: 0.98 eV, direct, at L.", "Between the two edge states HSE06 gives a gap of 0.82 eV, one step of GW from it gives 1.00, QSGW gives 1.07 and QSGW with the vertex gives 0.98."], "on_the_method": {"caveats": ["The vertex's step is from 64 k-points, with 10 filled bands and 15 empty ones. The numerical error is about ±0.16 eV, its largest part from the first step's extrapolations."], "uncertainty_of_the_calculation": {"band gap": "0.16 eV"}}}, "run_times": {"this_calculation": ["Our DFT code, G₀W₀@HSE06 quasiparticle energies with their ground state, 2 runs (2 atoms, 129 bands, 100 eV screening cutoff): 34 s (128 k-points) and 1.8 min (7×7×7 k-mesh) on 4 vCPUs (Intel Xeon).", "Our DFT code, G₀W₀@r²SCAN quasiparticle energies with their ground state, 4 runs (2 atoms, 2×2×2 k-mesh): from 2 s (129 bands, 100 eV screening cutoff) to 2.7 min (1,764 bands, 600 eV screening cutoff) on 4 vCPUs (Intel Xeon), summing to 4.1 min.", "Our DFT code, r²SCAN+rVV10 single point with band energies, 2 runs (2 atoms, 432 k-points): 2 s (bands at 26 k-points) and 2 s (bands at 2 k-points) on 4 vCPUs (Intel Xeon)."]}}